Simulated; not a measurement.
{"formula": "TlSe", "space_group": "I4/mcm", "property": "a structure, formation energy and energy above competing phases from up to four learned potentials", "method": {"name": "a look by learned potentials, starting from the crystal as relaxed in r²SCAN+rVV10", "program": "UPET 0.3.1; MACE 0.3.16; ASE 3.30", "run_in": "the learned potential PET-MAD", "as_run": ["Learned potentials relaxed the crystal again, with its symmetry kept, so the structure and all values here come from their relaxations and not from DFT's. They give no moments and no gap. This is PET-MAD's structure."], "in_general": "Up to four learned potentials, and not DFT, relax the crystal, its elements and its likeliest competing phases: PET-MAD 1.6 and PET-OMATPES, which learned r²SCAN, and PET-OMat and MACE-MPA-0, which learned PBE. The first that suits it gives the values. None has dispersion or tells magnetic orders apart. For nine in ten dense, nonmagnetic crystals, volume was within 1% of r²SCAN's, and energy above competing phases within 25 meV per atom. ASE relaxes each structure, and our own scripts compare their energies. A gas is taken as a solid, with a fixed correction to r²SCAN's gas in the potentials that learned that functional."}, "notes": ["potential | learned from | space group | volume (Å³ per atom) | formation energy (eV per atom) | height above the lowest mixture (meV per atom)", "Fixed settings of the potentials' relaxations of a crystal and its competing phases, unless a run says otherwise: BFGS moves the atoms and the cell together, in steps of up to 0.15 Å, until the forces are under 0.003 eV/Å or ten energies in a row lie within 0.04 meV per atom. It stops after 300 steps, or fewer in a cell of over 20 atoms, and has then settled only if its energy moved by under 2 meV per atom in the last fifth of those steps."], "structure": {"cell": {"a": 8.023, "c": 7.027}, "sites": [["Tl", "4a", 0, 0, 0.25], ["Tl", "4b", 0, 0.5, 0.25], ["Se", "8h", 0.1802, 0.6802, 0]], "relaxed_in": "r²SCAN+rVV10", "starting_structure": "a measured one from the Crystallography Open Database"}, "values": {"volume_in_a_learned_potential_at_its_own_relaxed_structure_in_Å³_per_atom": 29.54, "formation_energy_in_a_learned_potential_at_its_own_relaxed_structures_in_eV_per_atom": -0.4, "energy_above_competing_phases_in_a_learned_potential_at_its_own_relaxed_structures_in_meV_per_atom": -18}, "notes_on_the_results": {"notes": ["Learned potentials relaxed the crystal again, with its symmetry kept, so the structure and all values here come from their relaxations and not from DFT's. They give no moments and no gap. This is PET-MAD's structure.", "Relaxed TlSe: space group I4/mcm, 8 atoms in the primitive cell, 29.54 Å³ per atom, 7.96 g/cm³", "{\"group\": \"I4/mcm\", \"cell\": {\"a\": 8.176, \"c\": 7.07}, \"sites\": [[\"Tl\", \"4a\", 0, 0, 0.25], [\"Tl\", \"4b\", 0, 0.5, 0.25], [\"Se\", \"8h\", 0.176, 0.676, 0]]}", "Neighbours: Tl1 has 8 Se at 3.49 Å and 2 Tl at 3.53 Å. Tl2 has 4 Se at 2.70 Å [TlSe₄ tetrahedron, angles 98 to 115°]. Se has 6 Tl (2 at 2.70 and 4 at 3.49 Å, the nearest two 82° apart).", "PET-MAD | r²SCAN | I4/mcm | 29.54 | −0.400 | −18", "PET-OMATPES | r²SCAN | I4/mcm | 29.36 | −0.376 | −12", "PET-OMat | PBE | I4/mcm | 30.38 | −0.286 | 11", "MACE-MPA-0 | PBE | I4/mcm | 31.09 | −0.295 | 7", "Each potential's energies are on its own scale. It relaxed the elements too, and the listed phases that were likeliest to compete: 9 compounds of other formulas. In PET-MAD the energy above these competing phases is −18 meV per atom, which is the height above the mixture.", "In PET-MAD and MACE-MPA-0, the lowest mixture is 75% Tl₄Se₃ (structure by analogy, space group P2_1/c) and 25% Tl₂Se₅ (structure by analogy, space group P2_12_12_1), by atoms. In PET-OMATPES, it is 88% Tl₄Se₃ (structure by analogy, space group P2_1/c) and 12% elemental Se (space group P3_121), by atoms. In PET-OMat, it is 56% Tl₂Se (structure by analogy, space group P-3m1, relaxed from P3) and 44% Tl₂Se₅ (structure by analogy, space group P2_12_12_1), by atoms.", "Relaxing the crystal took 11 steps in PET-MAD, 11 steps in PET-OMATPES (from PET-MAD's result), 13 steps in PET-OMat and 13 steps in MACE-MPA-0."]}, "run_times": {"this_calculation": ["The learned potentials MACE-MPA-0, PET-MAD, PET-OMat and PET-OMATPES, relaxation in each, 14 runs: from 19 s (8 atoms) to 2.3 min (28 atoms) on 4 vCPUs (AMD EPYC), summing to 11 min."]}}